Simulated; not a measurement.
{"series": "on β-Si₃N₄(0001) with 6.0 NH₂ and 6.0 NH per nm²: first MCl₄ binds at N–H and loses Cl as HCl; and in this step NH₃ replaces the grafted group's Cl with NH₂, releasing HCl, helped by one NH₃ from the gas, which leaves bound to the hydrogen halide", "what_changes": "the central atom M", "about": "These values are gathered from the members' own records, and the series may have further members that aren't given here. A pair of members is compared in the methods that have both. The methods disagree on it if two put it in opposite orders, each by more than any stated margin, and it's otherwise too close to tell if one is within that margin. Signs are counted likewise. A percentage is null where the mean size is within the margin. Agreement between methods doesn't show that they're right.", "quantities": [{"quantity": "the barrier from the lowest earlier minimum on the surface to the saddle, in eV", "methods_and_checks": ["Plane-wave PAW DFT on slabs in the DFT code, with no zero-point terms. A learned potential proposed the structures, r²SCAN+rVV10 converged them, and any other method is a single point on those. This sort of step missed our check against measurements. Against 4 measured apparent activation energies, of silanes with silica's OH and of water with Al–CH₃, with zero-point terms added, r²SCAN+rVV10 was off by 0.27 eV on average (31% of their mean size), and too low in 2. On the same structures the error was 0.26 eV (30%) in HSE06-D3(BJ), 0.28 eV (33%) in rev-vdW-DF2, 0.48 eV (56%) in RPBE. Of 5 differences over 0.3 eV between those cases, r²SCAN+rVV10 had the right sign in 3, and was off by 0.45 eV (55%) on average. One reference was measured in supercritical CO₂, and one is our slope through two measured rates. No barrier of a metal precursor, or on a nitride, was checked. As a rough test of energies, one molecule's ligand exchanges in r²SCAN+rVV10 released this share of a whole cycle's measured heat, which includes the film's condensation: 72% for Al₂O₃. RPBE has no dispersion term, so can put a state that dispersion binds, as it does a large adsorbed molecule, far too high. The methods' agreement is therefore also counted without it."], "members": [{"member": "Hf", "r²SCAN+rVV10": 0.57, "HSE06-D3(BJ)": 0.62, "rev-vdW-DF2": 0.6, "RPBE": 0.88, "ωB97M-V": 0.66}, {"member": "Zr", "r²SCAN+rVV10": 0.6, "HSE06-D3(BJ)": 0.64, "rev-vdW-DF2": 0.63, "RPBE": 0.81, "ωB97M-V": 0.7}], "agreement": {"margin": 0.03, "all methods but RPBE": {"on_each_member's_sign": {"agree": 2, "disagree": 0}, "on_each_pair's_order": {"agree": 0, "disagree": 0, "too_close_to_tell": 1}}, "all methods": {"on_each_member's_sign": {"agree": 2, "disagree": 0}, "on_each_pair's_order": {"agree": 0, "disagree": 1}}, "HSE06-D3(BJ) against r²SCAN+rVV10": {"on_each_member's_sign": {"agree": 2, "disagree": 0}, "on_each_pair's_order": {"agree": 0, "disagree": 0, "too_close_to_tell": 1}, "mean_difference": 0.045, "mean_absolute_difference_as_percent_of_the_mean_size": 7.7, "mean_absolute_difference_in_changes_between_members_as_percent_of_their_mean_size": 33.3}, "rev-vdW-DF2 against r²SCAN+rVV10": {"on_each_member's_sign": {"agree": 2, "disagree": 0}, "on_each_pair's_order": {"agree": 0, "disagree": 0, "too_close_to_tell": 1}, "mean_difference": 0.03, "mean_absolute_difference_as_percent_of_the_mean_size": 5.1, "mean_absolute_difference_in_changes_between_members_as_percent_of_their_mean_size": 0.0}, "ωB97M-V against r²SCAN+rVV10": {"on_each_member's_sign": {"agree": 2, "disagree": 0}, "on_each_pair's_order": {"agree": 0, "disagree": 0, "too_close_to_tell": 1}, "mean_difference": 0.095, "mean_absolute_difference_as_percent_of_the_mean_size": 16.2, "mean_absolute_difference_in_changes_between_members_as_percent_of_their_mean_size": 33.3}, "RPBE against r²SCAN+rVV10": {"on_each_member's_sign": {"agree": 2, "disagree": 0}, "on_each_pair's_order": {"agree": 0, "disagree": 0, "too_close_to_tell": 1}, "mean_difference": 0.26, "mean_absolute_difference_as_percent_of_the_mean_size": 44.4, "mean_absolute_difference_in_changes_between_members_as_percent_of_their_mean_size": 333.3}}}, {"quantity": "the largest rise on the whole way from the reactants to the products, any desorption included, in eV", "methods_and_checks": ["Plane-wave PAW DFT on slabs in the DFT code, with no zero-point terms. A learned potential proposed the structures, r²SCAN+rVV10 converged them, and any other method is a single point on those. This sort of step missed our check against measurements. Against 4 measured apparent activation energies, of silanes with silica's OH and of water with Al–CH₃, with zero-point terms added, r²SCAN+rVV10 was off by 0.27 eV on average (31% of their mean size), and too low in 2. On the same structures the error was 0.26 eV (30%) in HSE06-D3(BJ), 0.28 eV (33%) in rev-vdW-DF2, 0.48 eV (56%) in RPBE. Of 5 differences over 0.3 eV between those cases, r²SCAN+rVV10 had the right sign in 3, and was off by 0.45 eV (55%) on average. One reference was measured in supercritical CO₂, and one is our slope through two measured rates. No barrier of a metal precursor, or on a nitride, was checked. As a rough test of energies, one molecule's ligand exchanges in r²SCAN+rVV10 released this share of a whole cycle's measured heat, which includes the film's condensation: 72% for Al₂O₃. RPBE has no dispersion term, so can put a state that dispersion binds, as it does a large adsorbed molecule, far too high. The methods' agreement is therefore also counted without it."], "members": [{"member": "Hf", "r²SCAN+rVV10": 1.67, "HSE06-D3(BJ)": 1.74, "rev-vdW-DF2": 1.58, "RPBE": 1.14, "ωB97M-V": 1.78}, {"member": "Zr", "r²SCAN+rVV10": 1.71, "HSE06-D3(BJ)": 1.75, "rev-vdW-DF2": 1.62, "RPBE": 1.27, "ωB97M-V": 1.84}], "agreement": {"margin": 0.03, "all methods but RPBE": {"on_each_member's_sign": {"agree": 2, "disagree": 0}, "on_each_pair's_order": {"agree": 0, "disagree": 0, "too_close_to_tell": 1}}, "all methods": {"on_each_member's_sign": {"agree": 2, "disagree": 0}, "on_each_pair's_order": {"agree": 0, "disagree": 0, "too_close_to_tell": 1}}, "HSE06-D3(BJ) against r²SCAN+rVV10": {"on_each_member's_sign": {"agree": 2, "disagree": 0}, "on_each_pair's_order": {"agree": 0, "disagree": 0, "too_close_to_tell": 1}, "mean_difference": 0.055, "mean_absolute_difference_as_percent_of_the_mean_size": 3.3, "mean_absolute_difference_in_changes_between_members_as_percent_of_their_mean_size": 75.0}, "rev-vdW-DF2 against r²SCAN+rVV10": {"on_each_member's_sign": {"agree": 2, "disagree": 0}, "on_each_pair's_order": {"agree": 1, "disagree": 0}, "mean_difference": -0.09, "mean_absolute_difference_as_percent_of_the_mean_size": 5.3, "mean_absolute_difference_in_changes_between_members_as_percent_of_their_mean_size": 0.0}, "ωB97M-V against r²SCAN+rVV10": {"on_each_member's_sign": {"agree": 2, "disagree": 0}, "on_each_pair's_order": {"agree": 1, "disagree": 0}, "mean_difference": 0.12, "mean_absolute_difference_as_percent_of_the_mean_size": 7.1, "mean_absolute_difference_in_changes_between_members_as_percent_of_their_mean_size": 50.0}, "RPBE against r²SCAN+rVV10": {"on_each_member's_sign": {"agree": 2, "disagree": 0}, "on_each_pair's_order": {"agree": 1, "disagree": 0}, "mean_difference": -0.485, "mean_absolute_difference_as_percent_of_the_mean_size": 28.7, "mean_absolute_difference_in_changes_between_members_as_percent_of_their_mean_size": 225.0}}}, {"quantity": "the saddle's energy from the gas, in eV", "methods_and_checks": ["Plane-wave PAW DFT on slabs in the DFT code, with no zero-point terms. A learned potential proposed the structures, r²SCAN+rVV10 converged them, and any other method is a single point on those. This sort of step missed our check against measurements. Against 4 measured apparent activation energies, of silanes with silica's OH and of water with Al–CH₃, with zero-point terms added, r²SCAN+rVV10 was off by 0.27 eV on average (31% of their mean size), and too low in 2. On the same structures the error was 0.26 eV (30%) in HSE06-D3(BJ), 0.28 eV (33%) in rev-vdW-DF2, 0.48 eV (56%) in RPBE. Of 5 differences over 0.3 eV between those cases, r²SCAN+rVV10 had the right sign in 3, and was off by 0.45 eV (55%) on average. One reference was measured in supercritical CO₂, and one is our slope through two measured rates. No barrier of a metal precursor, or on a nitride, was checked. As a rough test of energies, one molecule's ligand exchanges in r²SCAN+rVV10 released this share of a whole cycle's measured heat, which includes the film's condensation: 72% for Al₂O₃. RPBE has no dispersion term, so can put a state that dispersion binds, as it does a large adsorbed molecule, far too high. The methods' agreement is therefore also counted without it."], "members": [{"member": "Hf", "r²SCAN+rVV10": -0.37, "HSE06-D3(BJ)": -0.33, "rev-vdW-DF2": -0.3, "RPBE": 0.57, "ωB97M-V": -0.24}, {"member": "Zr", "r²SCAN+rVV10": -0.31, "HSE06-D3(BJ)": -0.29, "rev-vdW-DF2": -0.24, "RPBE": 0.42, "ωB97M-V": -0.2}], "agreement": {"margin": 0.03, "all methods but RPBE": {"on_each_member's_sign": {"agree": 2, "disagree": 0}, "on_each_pair's_order": {"agree": 1, "disagree": 0}}, "all methods": {"on_each_member's_sign": {"agree": 0, "disagree": 2}, "on_each_pair's_order": {"agree": 0, "disagree": 1}}, "HSE06-D3(BJ) against r²SCAN+rVV10": {"on_each_member's_sign": {"agree": 2, "disagree": 0}, "on_each_pair's_order": {"agree": 1, "disagree": 0}, "mean_difference": 0.03, "mean_absolute_difference_as_percent_of_the_mean_size": 8.8, "mean_absolute_difference_in_changes_between_members_as_percent_of_their_mean_size": 33.3}, "rev-vdW-DF2 against r²SCAN+rVV10": {"on_each_member's_sign": {"agree": 2, "disagree": 0}, "on_each_pair's_order": {"agree": 1, "disagree": 0}, "mean_difference": 0.07, "mean_absolute_difference_as_percent_of_the_mean_size": 20.6, "mean_absolute_difference_in_changes_between_members_as_percent_of_their_mean_size": 0.0}, "ωB97M-V against r²SCAN+rVV10": {"on_each_member's_sign": {"agree": 2, "disagree": 0}, "on_each_pair's_order": {"agree": 1, "disagree": 0}, "mean_difference": 0.12, "mean_absolute_difference_as_percent_of_the_mean_size": 35.3, "mean_absolute_difference_in_changes_between_members_as_percent_of_their_mean_size": 33.3}, "RPBE against r²SCAN+rVV10": {"on_each_member's_sign": {"agree": 0, "disagree": 2}, "on_each_pair's_order": {"agree": 0, "disagree": 1}, "mean_difference": 0.835, "mean_absolute_difference_as_percent_of_the_mean_size": 245.6, "mean_absolute_difference_in_changes_between_members_as_percent_of_their_mean_size": 350.0}}}, {"quantity": "the adsorption energy, in eV", "methods_and_checks": ["Plane-wave PAW DFT on slabs in the DFT code, with no zero-point terms. A learned potential proposed the structures, r²SCAN+rVV10 converged them, and any other method is a single point on those. This sort of step missed our check against measurements. Against 4 measured apparent activation energies, of silanes with silica's OH and of water with Al–CH₃, with zero-point terms added, r²SCAN+rVV10 was off by 0.27 eV on average (31% of their mean size), and too low in 2. On the same structures the error was 0.26 eV (30%) in HSE06-D3(BJ), 0.28 eV (33%) in rev-vdW-DF2, 0.48 eV (56%) in RPBE. Of 5 differences over 0.3 eV between those cases, r²SCAN+rVV10 had the right sign in 3, and was off by 0.45 eV (55%) on average. One reference was measured in supercritical CO₂, and one is our slope through two measured rates. No barrier of a metal precursor, or on a nitride, was checked. As a rough test of energies, one molecule's ligand exchanges in r²SCAN+rVV10 released this share of a whole cycle's measured heat, which includes the film's condensation: 72% for Al₂O₃. RPBE has no dispersion term, so can put a state that dispersion binds, as it does a large adsorbed molecule, far too high. The methods' agreement is therefore also counted without it."], "members": [{"member": "Hf", "r²SCAN+rVV10": -0.94, "HSE06-D3(BJ)": -0.96, "rev-vdW-DF2": -0.9, "RPBE": -0.31, "ωB97M-V": -0.9}, {"member": "Zr", "r²SCAN+rVV10": -0.92, "HSE06-D3(BJ)": -0.93, "rev-vdW-DF2": -0.87, "RPBE": -0.39, "ωB97M-V": -0.91}], "agreement": {"margin": 0.03, "all methods but RPBE": {"on_each_member's_sign": {"agree": 2, "disagree": 0}, "on_each_pair's_order": {"agree": 0, "disagree": 0, "too_close_to_tell": 1}}, "all methods": {"on_each_member's_sign": {"agree": 2, "disagree": 0}, "on_each_pair's_order": {"agree": 0, "disagree": 0, "too_close_to_tell": 1}}, "HSE06-D3(BJ) against r²SCAN+rVV10": {"on_each_member's_sign": {"agree": 2, "disagree": 0}, "on_each_pair's_order": {"agree": 0, "disagree": 0, "too_close_to_tell": 1}, "mean_difference": -0.015, "mean_absolute_difference_as_percent_of_the_mean_size": 1.6, "mean_absolute_difference_in_changes_between_members_as_percent_of_their_mean_size": null}, "rev-vdW-DF2 against r²SCAN+rVV10": {"on_each_member's_sign": {"agree": 2, "disagree": 0}, "on_each_pair's_order": {"agree": 0, "disagree": 0, "too_close_to_tell": 1}, "mean_difference": 0.045, "mean_absolute_difference_as_percent_of_the_mean_size": 4.8, "mean_absolute_difference_in_changes_between_members_as_percent_of_their_mean_size": null}, "ωB97M-V against r²SCAN+rVV10": {"on_each_member's_sign": {"agree": 2, "disagree": 0}, "on_each_pair's_order": {"agree": 0, "disagree": 0, "too_close_to_tell": 1}, "mean_difference": 0.025, "mean_absolute_difference_as_percent_of_the_mean_size": 2.7, "mean_absolute_difference_in_changes_between_members_as_percent_of_their_mean_size": null}, "RPBE against r²SCAN+rVV10": {"on_each_member's_sign": {"agree": 2, "disagree": 0}, "on_each_pair's_order": {"agree": 0, "disagree": 0, "too_close_to_tell": 1}, "mean_difference": 0.58, "mean_absolute_difference_as_percent_of_the_mean_size": 62.4, "mean_absolute_difference_in_changes_between_members_as_percent_of_their_mean_size": null}}}, {"quantity": "the reaction energy, in eV", "methods_and_checks": ["Plane-wave PAW DFT on slabs in the DFT code, with no zero-point terms. A learned potential proposed the structures, r²SCAN+rVV10 converged them, and any other method is a single point on those. This sort of step missed our check against measurements. Against 4 measured apparent activation energies, of silanes with silica's OH and of water with Al–CH₃, with zero-point terms added, r²SCAN+rVV10 was off by 0.27 eV on average (31% of their mean size), and too low in 2. On the same structures the error was 0.26 eV (30%) in HSE06-D3(BJ), 0.28 eV (33%) in rev-vdW-DF2, 0.48 eV (56%) in RPBE. Of 5 differences over 0.3 eV between those cases, r²SCAN+rVV10 had the right sign in 3, and was off by 0.45 eV (55%) on average. One reference was measured in supercritical CO₂, and one is our slope through two measured rates. No barrier of a metal precursor, or on a nitride, was checked. As a rough test of energies, one molecule's ligand exchanges in r²SCAN+rVV10 released this share of a whole cycle's measured heat, which includes the film's condensation: 72% for Al₂O₃. RPBE has no dispersion term, so can put a state that dispersion binds, as it does a large adsorbed molecule, far too high. The methods' agreement is therefore also counted without it."], "members": [{"member": "Hf", "r²SCAN+rVV10": 0.73, "HSE06-D3(BJ)": 0.78, "rev-vdW-DF2": 0.68, "RPBE": 0.84, "ωB97M-V": 0.88}, {"member": "Zr", "r²SCAN+rVV10": 0.79, "HSE06-D3(BJ)": 0.83, "rev-vdW-DF2": 0.74, "RPBE": 0.88, "ωB97M-V": 0.93}], "agreement": {"margin": 0.03, "all methods but RPBE": {"on_each_member's_sign": {"agree": 2, "disagree": 0}, "on_each_pair's_order": {"agree": 1, "disagree": 0}}, "all methods": {"on_each_member's_sign": {"agree": 2, "disagree": 0}, "on_each_pair's_order": {"agree": 1, "disagree": 0}}, "HSE06-D3(BJ) against r²SCAN+rVV10": {"on_each_member's_sign": {"agree": 2, "disagree": 0}, "on_each_pair's_order": {"agree": 1, "disagree": 0}, "mean_difference": 0.045, "mean_absolute_difference_as_percent_of_the_mean_size": 5.9, "mean_absolute_difference_in_changes_between_members_as_percent_of_their_mean_size": 16.7}, "rev-vdW-DF2 against r²SCAN+rVV10": {"on_each_member's_sign": {"agree": 2, "disagree": 0}, "on_each_pair's_order": {"agree": 1, "disagree": 0}, "mean_difference": -0.05, "mean_absolute_difference_as_percent_of_the_mean_size": 6.6, "mean_absolute_difference_in_changes_between_members_as_percent_of_their_mean_size": 0.0}, "ωB97M-V against r²SCAN+rVV10": {"on_each_member's_sign": {"agree": 2, "disagree": 0}, "on_each_pair's_order": {"agree": 1, "disagree": 0}, "mean_difference": 0.145, "mean_absolute_difference_as_percent_of_the_mean_size": 19.1, "mean_absolute_difference_in_changes_between_members_as_percent_of_their_mean_size": 16.7}, "RPBE against r²SCAN+rVV10": {"on_each_member's_sign": {"agree": 2, "disagree": 0}, "on_each_pair's_order": {"agree": 1, "disagree": 0}, "mean_difference": 0.1, "mean_absolute_difference_as_percent_of_the_mean_size": 13.2, "mean_absolute_difference_in_changes_between_members_as_percent_of_their_mean_size": 33.3}}}]}